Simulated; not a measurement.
{"formula": "ZnTe", "space_group": "F-43m", "property": "relaxed structure and ground state", "method": {"name": "vdW-DF-cx", "program": "VASP 6.6.1", "in_general": "The crystal is relaxed with density functional theory in VASP, a plane-wave PAW code, using vdW-DF-cx, a nonlocal van der Waals functional, with spin. DFT starts from a learned potential's guess (PET-MAD or PET-OMat) where that lies near the starting structure, and from the starting structure too where the guess goes far. A few collinear magnetic orders are tried wherever a moment survives, and the relaxation keeps the starting symmetry unless such an order lowers it. All this is at 0 K, for perfectly ordered crystals, without zero-point energy, spin–orbit coupling or a Hubbard U. VASP gives the energies, forces and stresses, and our own optimiser moves the atoms and the cell, with the stress corrected for the finite cutoff.", "caveats": ["Spin–orbit coupling, which is left out, may narrow this gap. In our tests on 257 tellurides, pooled over methods from PBE and r²SCAN to hybrids and G₀W₀, it took 0.2 eV off the gap in the median, and up to 0.6."]}, "structure": {"cell": {"a": 6.096}, "sites": [["Zn", "4a", 0, 0, 0], ["Te", "4c", 0.25, 0.25, 0.25]], "relaxed_in": "vdW-DF-cx", "starting_structure": "a measured one from the Crystallography Open Database", "before_relaxation": {"space_group": "F-43m", "cell": {"a": 6.079}, "sites": [["Zn", "4a", 0, 0, 0], ["Te", "4c", 0.25, 0.25, 0.25]]}}, "values": {"volume_Å3_per_atom": 28.31, "density_g_per_cm3": 5.66, "formation_energy_eV_per_atom": -0.385, "band_gap_eV": 1.18, "least_direct_gap_eV": 1.18, "magnetic_order": "none"}, "measured": ["Measured at an unlisted temperature: a = 6.089 Å (Juza et al., Zeitschrift für anorganische und allgemeine Chemie 285, 61, 1956; COD 1540181). The relaxed volume is 0.3% larger.", "The calculation began from the structure of COD 1523214 (Baudour et al., Journal of Physics and Chemistry of Solids, 1989, doi:10.1016/0022-3697(89)90493-9)."], "notes_on_the_results": {"notes": ["Relaxed ZnTe: space group F-43m, 2 atoms in the primitive cell, 28.31 Å³ per atom, 5.66 g/cm³", "Neighbours: Zn has 4 Te at 2.64 Å [ZnTe₄ tetrahedron]. Te has 4 Zn at 2.64 Å.", "Formation energy: −0.385 eV per atom, from hcp Zn (space group P6_3/mmc) and trigonal Te (space group P3_121).", "Magnetism: no moments survive from a start with parallel spins.", "Band gap (vdW-DF-cx): 1.18 eV, direct, at Γ. Spin–orbit coupling, which is left out, may narrow this gap. In our tests on 257 tellurides, pooled over methods from PBE and r²SCAN to hybrids and G₀W₀, it took 0.2 eV off the gap in the median, and up to 0.6."]}, "run_times": {"this_calculation": ["VASP, vdW-DF-cx single point, 2 runs (2 atoms): 11 s (5×5×5 k-mesh, spin-polarised, light settings) and 13 s (7×7×7 k-mesh) on 16 vCPUs.", "The learned potential PET-OMat, finite-difference Hessian to precondition DFT's relaxation (2 atoms): 8 s on 4 vCPUs (AMD EPYC).", "VASP, vdW-DF-cx relaxation (2 atoms, 5×5×5 k-mesh, 3 steps): 21 s on 16 vCPUs (AMD EPYC).", "VASP, vdW-DF-cx single point with band energies (2 atoms, 6×6×6 k-mesh, bands at 54 k-points): 22 s on 16 vCPUs (AMD EPYC).", "Together these used 18 vCPU-minutes."]}}